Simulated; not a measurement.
{"formula": "C18H14N4O2", "space_group": "P-1", "property": "orbital make-up of the electronic states", "method": {"name": "r²SCAN+rVV10, with Löwdin's projections of the states", "program": "our DFT code", "known_error": "In our tests on 61 crystals, our DFT code and VASP agreed within 0.05 eV on a centre and 1 point on a share nine times in ten, but another choice of orbitals often changes a share by 10 to 60% of itself, and typically moves a centre by 0.1 eV, or by 0.3 for an early metal's d and 0.7 for a metal's p."}, "notes": ["Our DFT code projects the states on free atoms' orbitals, made orthogonal by Löwdin's method, and our own script averages over energy, so counts and shares are approximate.", "A shell's centre is the mean energy of the middle 80% of its filled states, over all its element's atoms, and its marks are the means around their 10% and 90% points. Its count includes its share of the bonds, so a formally empty shell has one too.", "Energies are from the valence-band top, and states are counted down to −12 eV. A shell may have gaps between its marks, so its centre is a mean and needn't be a level. Weight in a distant band can pull a mark far out, and the centre too.", "The shares of the highest filled and the lowest empty state are means over any states that are degenerate with them. Those within 0.3 eV can differ, since a flatter band nearby can outweigh that state.", "The rest of the states lies in shells that aren't named, such as most elements' outer s, or in no orbital, as between the atoms.", "The remaining notes are on the crystal's structure and ground state.", "In a crystal of molecules, the gap in r²SCAN+rVV10 was typically 35 to 45% narrower than by G₀W₀ in our tests."], "caution": "Some of these results are doubtful; see the notes after them.", "structure": {"cell": {"a": 5.709, "b": 7.596, "c": 8.685, "alpha": 81.65, "beta": 75.22, "gamma": 72.13}, "sites": [["C", "2i", 0.0266, 0.4345, 0.3533], ["C", "2i", 0.0438, 0.3571, 0.2013], ["C", "2i", 0.2105, 0.4698, 0.5629], ["C", "2i", 0.2384, 0.4037, 0.4168], ["C", "2i", 0.2498, 0.1498, 0.9039], ["C", "2i", 0.2923, 0.8044, 0.255], ["C", "2i", 0.3575, 0.2712, 0.9492], ["C", "2i", 0.3866, 0.0462, 0.7748], ["C", "2i", 0.3783, 0.933, 0.3059], ["H", "2i", 0.066, 0.1391, 0.9693], ["H", "2i", 0.1121, 0.7807, 0.3159], ["H", "2i", 0.2649, 1.0128, 0.4066], ["H", "2i", 0.3082, 0.9489, 0.7398], ["H", "2i", 0.3435, 0.4602, 0.1005], ["H", "2i", 0.3717, 0.4465, 0.6146], ["H", "2i", 0.4243, 0.3297, 0.3523], ["O", "2i", 0.1157, 0.714, 0.8116], ["N", "2i", 0.2514, 0.3696, 0.0851], ["N", "2i", 0.421, 0.702, 0.1315]], "relaxed_in": "r²SCAN+rVV10", "starting_structure": "a measured one from the Crystallography Open Database"}, "values": {"filled_shells": {"C 2p": {"electrons_per_atom": 2.7, "centre_eV": -4.83, "lower_mark_eV": -9.7, "upper_mark_eV": -0.9}, "H 1s": {"electrons_per_atom": 0.7, "centre_eV": -5.9, "lower_mark_eV": -9.9, "upper_mark_eV": -3.0}, "O 2p": {"electrons_per_atom": 4.6, "centre_eV": -2.88, "lower_mark_eV": -6.3, "upper_mark_eV": -0.4}, "N 2p": {"electrons_per_atom": 3.7, "centre_eV": -4.54, "lower_mark_eV": -10.0, "upper_mark_eV": -0.5}}, "shares_within_0.3_eV_of_the_valence_band_top_percent": {"C 2p": 59, "N 2p": 28, "O 2p": 11, "the rest": 1}, "shares_within_0.3_eV_of_the_conduction_band_bottom_percent": {"C 2p": 74, "O 2p": 13, "N 2p": 7, "the rest": 4}, "shares_of_the_highest_filled_state_percent": {"C 2p": 61, "N 2p": 30, "O 2p": 8, "the rest": 1}, "shares_of_the_lowest_empty_state_percent": {"C 2p": 78, "O 2p": 15, "N 2p": 2, "the rest": 4}}, "ground_state": {"method": "r²SCAN+rVV10", "program": "our DFT code", "energy_above_hull_meV_per_atom": 193, "magnetic_order": "none"}, "notes_on_the_results": {"notes": ["What a shell has below the lowest energy that is counted, as in the 2s bands of N, O and F, is left out, so its count can be short. That limit may run through a band here, so the marks and centres of N 2p may depend on it.", "The remaining notes are on the crystal's structure and ground state.", "Its volume ends 7% smaller than in the measured structure from which it began. The calculation leaves out thermal and zero-point expansion."]}, "run_times": {"this_property": ["Our DFT code, r²SCAN+rVV10 single point with density of states (38 atoms, 60 k-points, 616-point k-mesh for the density of states): 75 s on 16 vCPUs (AMD EPYC)."]}}